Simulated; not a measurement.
{"formula": "CaNiRu", "space_group": "Imma", "property": "magnetic ground state among collinear orders", "method": {"name": "r²SCAN", "program": "dft", "known_error": "On metals of V to Ni other than oxides and halides in our tests, it told rightly whether a magnet has a net moment or is an antiferromagnet in 82 of 96, made strong magnets' net moments 14% too large on average, and gave moments to 13 of 22 that have no magnetic order. Its competing phases and elements may have used any of our builds. Put on one zero, their energies agreed within 0.13 meV per atom in nine of ten, but about one magnetic run in fifty ended in another state."}, "notes": ["The moments are spins alone, and a site's is that within a sphere whose radius is about 0.4 of its atom's shortest bond.", "Moments that are too large can reverse the polarisation's sign, as they do in iron.", "In our tests r²SCAN made most magnetic metals' net moments too large, a few by over half. A weak moment can be several times too large, and even a large one may not be real."], "caution": "Some of these results are doubtful; see the notes after them.", "values": {"magnetic_order": "ferromagnetic", "kind_of_order_is_decided_in_this_method": false, "net_moment_μB_per_formula_unit": 0.8, "magnetisation_T": 0.19, "site_moments_μB": {"Ca": -0.04, "Ni": 0.58, "Ru": 0.33}, "spin_polarisation_at_fermi_level_percent": -39, "list_of_orders": [{"order": "parallel spins", "energy_meV_per_magnetic_atom": 0}, {"order": "spins opposed in none of the Ni–Ni pairs at 2.65 Å, all of the Ni–Ru pairs at 4.37 Å and half of the Ni–Ni pairs at 4.51 Å (0.5 μB on only half of the Ru)", "energy_meV_per_magnetic_atom": 5.1}, {"order": "spins opposed in all of the Ni–Ni pairs at 2.65 Å and all at 4.51 Å (0.2 μB on Ni and no moment on Ru)", "energy_meV_per_magnetic_atom": 6.0}]}, "structure": {"cell": {"a": 4.941, "b": 5.317, "c": 7.553}, "sites": [["Ca", "4e", 0, 0.25, 0.6213], ["Ni", "4a", 0, 0, 0], ["Ru", "4c", 0.25, 0.25, 0.25]], "relaxed_in": "r²SCAN", "starting_structure": "a calculated one from the Alexandria database"}, "ground_state": {"method": "r²SCAN", "program": "dft", "energy_above_hull_meV_per_atom": 36}, "notes_on_the_results": {"notes": ["By their coarse meshes of k-points, the list's energies can be several meV off.", "The polarisation is averaged over about 0.1 eV, and is negative since it favours the minority spin.", "The magnetic order is undecided, since the lowest states are too close to rank with confidence. One of them has opposed spins and no net moment, and the values are for another. DFT often gives a metal weak moments that the real one lacks, so this one's may not be real.", "This is the lowest state found from 13 collinear starts. The list's distances and energies, per Ni or Ru atom, are from rougher runs with fewer k-points, on the structure relaxed from parallel spins. With the two compared states relaxed and with the full k-points, the best other state lies 1.8 meV per Ni or Ru atom higher. The list leaves out further states, from +6.8 up."]}}